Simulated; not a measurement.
{"formula": "C5H8N2O", "space_group": "P-1", "property": "band gap", "method": {"name": "HSE06, without phonons or spin–orbit coupling, but for the values that name the coupling", "program": "dft", "known_error": "In our tests on crystals of molecules or rare-gas atoms, HSE06's gap was 2 to 4.6 eV narrower than our G₀W₀'s and 3.8 narrower than one measured band gap, though 0.3 above one edge of absorption."}, "notes": ["HSE06's band edges were sought on its k-mesh, at points where the ground state's bands lie at or near their edges, and where its own levels pointed to a narrower gap. So a place that symmetry doesn't fix is usually taken from those bands, and is only rough.", "Coordinates of k are in the reciprocal axes of the conventional cell."], "caution": "The crystal's structure or ground state is in some doubt; see the notes after the results.", "values": {"band_gap_eV": 6.5, "gap_type": "indirect, but nearly direct", "valence_top_at": "near k = (−0.39, 0.2, 0.57)", "conduction_bottom_at": "Γ", "least_direct_gap_eV": 6.52, "least_direct_gap_at": "Γ", "band_gap_with_spin_orbit_eV": 6.5}, "structure": {"cell": {"a": 5.517, "b": 6.181, "c": 8.74, "alpha": 97.8, "beta": 97.85, "gamma": 109.17}, "sites": [["C", "2i", 0.0699, 0.0536, 0.3081], ["C", "2i", 0.1255, 0.8327, 0.2432], ["C", "2i", 0.1346, 0.3385, 0.8608], ["C", "2i", 0.2106, 0.7337, 0.3736], ["C", "2i", 0.3403, 0.8954, 0.1456], ["H", "2i", 0.0191, 0.1302, 0.2087], ["H", "2i", 0.0908, 0.9887, 0.6282], ["H", "2i", 0.2444, 0.1808, 0.3864], ["H", "2i", 0.2584, 0.5057, 0.6797], ["H", "2i", 0.2732, 0.9699, 0.0496], ["H", "2i", 0.3809, 0.7419, 0.0978], ["H", "2i", 0.4826, 0.5789, 0.8578], ["H", "2i", 0.5181, 1.025, 0.219], ["O", "2i", 0.1866, 0.3185, 0.9988], ["N", "2i", 0.2796, 0.6578, 0.4778], ["N", "2i", 0.2994, 0.488, 0.7931]], "relaxed_in": "r²SCAN+rVV10", "starting_structure": "a measured one from the Crystallography Open Database"}, "ground_state": {"method": "r²SCAN+rVV10", "program": "dft", "energy_above_hull_meV_per_atom": 154, "band_gap_eV": 5.22, "magnetic_order": "none"}, "notes_on_the_results": {"notes": ["Spin–orbit coupling doesn't change the gap in r²SCAN on this structure, and so is taken not to change HSE06's.", "The remaining notes are on the crystal's structure and ground state.", "Its volume ends 12% smaller and its cell's a ends 6% shorter than in the measured structure from which it began. The calculation leaves out thermal and zero-point expansion.", "Learned potentials relaxed some other structures of this formula and put them higher, and DFT didn't calculate them, so one may still be lower."]}, "run_times": {"this_property": ["HSE06 single point with band energies (32 atoms, 24 k-points, bands at 5 k-points): 14 s on 16 vCPUs (AMD EPYC).", "r²SCAN single point, 2 runs (32 atoms): 5 s (40 k-points) and 10 s (144 k-points) on 16 vCPUs (AMD EPYC).", "r²SCAN single point with band energies, 2 runs (32 atoms, 40 k-points): 5 s (bands at 23 k-points) and 6 s (bands at 156 k-points) on 16 vCPUs (AMD EPYC).", "r²SCAN+SOC single point with band energies (32 atoms, 40 k-points, with a search for the band edges over many further k-points): 10 s on 16 vCPUs (AMD EPYC).", "Together these used 13 vCPU-minutes.", "Of these, the runs added for a study of the band edges with spin–orbit coupling (methods run: r²SCAN, r²SCAN+SOC) used 9.6 vCPU-minutes.", "A calculation may also rest on runs that weren't added for it."]}}